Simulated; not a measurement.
{"formula": "Y2CuAgSn2", "space_group": "Pm", "property": "plasma frequency and Fermi velocity", "method": {"name": "r²SCAN", "program": "The DFT code and BoltzTraP2 26.3.1", "known_error": "In our tests on 28 metals, its plasma frequencies missed the measured ones by 13% in the median and were mostly too high, most of all in the magnets Fe and FeSn, at 1.7 and 2.6 times the measured."}, "notes": ["BoltzTraP2 interpolated the bands from 2101 irreducible k-points. The sums over the Fermi surface are at 300 K, without spin–orbit coupling. The plasma frequency is Drude's, unscreened. All electrons are taken to have one mean free path λ, which isn't calculated. Correlations that make electrons heavier are left out."], "values": {"plasma_frequency_eV": 1.43, "rms_fermi_velocity_1e5_m_per_s": 3.72, "resistivity_times_mean_free_path_1e-16_ohm_m2": 92.7, "lowest_plasma_frequency_eV": 1.35, "highest_plasma_frequency_eV": 1.52, "resistivity_times_mean_free_path_along_best_axis_1e-16_ohm_m2": 83.9, "resistivity_times_mean_free_path_along_worst_axis_1e-16_ohm_m2": 104}, "structure": {"cell": {"a": 8.074, "b": 4.649, "c": 15.436, "beta": 99.83}, "sites": [["Y", "1a", 0, 0, 0], ["Y", "1a", 0.2421, 0, 0.7501], ["Y", "1a", 0.4909, 0, 0.5021], ["Y", "1a", 0.7469, 0, 0.2443], ["Y", "1b", 0.0061, 0.5, 0.5041], ["Y", "1b", 0.2465, 0.5, 0.2442], ["Y", "1b", 0.5022, 0.5, 0.0035], ["Y", "1b", 0.7605, 0.5, 0.7559], ["Cu", "1a", 0.1851, 0, 0.5651], ["Cu", "1a", 0.688, 0, 0.0603], ["Cu", "1a", 0.9393, 0, 0.8154], ["Cu", "1b", 0.186, 0.5, 0.0599], ["Ag", "1a", 0.435, 0, 0.3117], ["Ag", "1b", 0.4382, 0.5, 0.8141], ["Ag", "1b", 0.6872, 0.5, 0.5656], ["Ag", "1b", 0.9366, 0.5, 0.3127], ["Sn", "1a", 0.1237, 0, 0.3791], ["Sn", "1a", 0.372, 0, 0.1198], ["Sn", "1a", 0.6326, 0, 0.8785], ["Sn", "1a", 0.8807, 0, 0.63], ["Sn", "1b", 0.1221, 0.5, 0.8784], ["Sn", "1b", 0.368, 0.5, 0.6257], ["Sn", "1b", 0.6241, 0.5, 0.3757], ["Sn", "1b", 0.8742, 0.5, 0.1205]], "relaxed_in": "r²SCAN", "starting_structure": "a calculated one from the Open Quantum Materials Database"}, "ground_state": {"method": "r²SCAN", "program": "dft", "energy_above_hull_meV_per_atom": 32, "magnetic_order": "none"}, "notes_on_the_results": {"notes": ["The plasma frequency is 1.52 eV at 10° from the normal to the bc plane, 1.43 along b and 1.35 at 10° from c, with a root mean square of 1.43. On their own k-mesh, these sums have 0.13 states per eV and atom at the Fermi level.", "The resistivity times λ is 83.9 × 10⁻¹⁶ Ω m² at 8° from the normal to the bc plane, 92.7 along b and 104 at 8° from c, with a harmonic mean of 92.7."]}, "run_times": {"this_property": ["r²SCAN single point with band energies, 11 runs (24 atoms, 84 k-points): from 38 s (bands at 46 k-points) to 9.9 min (bands at 736 k-points) on 16 vCPUs (Intel Xeon), summing to 65 min.", "BoltzTraP2, band interpolation and Boltzmann transport, 5 runs (24 atoms): from 2 s (7 bands, 46 irreducible k-points) to 27 s (9 bands, 2,101 irreducible k-points) on 4 vCPUs, summing to 41 s.", "Together these used 17 vCPU-hours."]}}